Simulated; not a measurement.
{"formula": "SnTe2S6", "space_group": "C2/m", "property": "surface energy and band edges", "of": {"face": "(2 0 -1)", "termination": "2 S, with S at 0.11 Å beneath it as cut"}, "method": {"name": "r²SCAN+rVV10 on a slab, with HSE06 for the band edges that are marked so", "program": "dft", "known_error": "In our tests on ten faces, ionisation energies were on average 0.4 eV off in HSE06 and 0.8 in r²SCAN, and up to 1.1 and 1.7 too low (MgO), and seven faces' affinities 0.3 and 0.4 eV off on average, and up to 0.9 and 1.2; the surface energy is untested."}, "notes": ["Layers, chains or molecules can stay where the learned potential left them, with forces under the limit, so the outer atoms' moves are unsure.", "The cut breaks no bond between nearest neighbours.", "The slab is bare and stoichiometric. A learned potential (PET-OMat) chose its cut and starting positions, from which r²SCAN+rVV10 relaxed it, with its middle held. A reconstruction may have been missed.", "The values leave out spin–orbit coupling.", "The remaining notes are on the crystal's structure and ground state.", "Without spin–orbit coupling, a narrow gap in r²SCAN+rVV10 of a compound of Sb, Te, Hg or Tl can be too wide as well as too narrow."], "values": {"surface_energy_J_per_m2": 0.15, "cleavage_energy_meV_per_A2": 18.5, "ionisation_energy_eV": 6.07, "electron_affinity_eV": 5.19, "ionisation_energy_hse06_eV": 6.27, "electron_affinity_hse06_eV": 5.06, "gap_at_face_eV": 0.88, "tensile_surface_stress_averaged_over_directions_N_per_m": 0.2, "outer_atoms_move_out_from_slab_middle_A": {"S": 0.02}}, "structure": {"cell": {"a": 16.111, "b": 3.753, "c": 7.366, "beta": 100.21}, "sites": [["Sn", "2a", 0, 0, 0], ["Te", "4i", 0.3361, 0, 0.6772], ["S", "4i", 0.1585, 0, 0.0524], ["S", "4i", 0.1547, 0, 0.5658], ["S", "4i", 0.4973, 0, 0.7528]], "relaxed_in": "r²SCAN+rVV10", "starting_structure": "a calculated one from the Alexandria database", "slab": {"atoms": 36, "thickness_A": 23.6, "surface_cell": {"a": 3.75, "b": 10.08, "gamma": 79.3}}}, "ground_state": {"method": "r²SCAN+rVV10", "program": "dft", "energy_above_hull_meV_per_atom": 63, "magnetic_order": "none"}, "run_times": {"this_property": ["The learned potential PET-OMat, first guess at the structure, which DFT may not use (9 atoms): 15 s on 4 vCPUs (AMD EPYC).", "The learned potential PET-OMat, screening and relaxations of candidate slabs, 3 runs (at most 128 atoms): from 30 s (1 face) to 6.0 min (16 faces) on 16 vCPUs, summing to 7.6 min.", "r²SCAN+rVV10 relaxation in a fixed cell, 6 runs (cell with vacuum): from 25 s (27 atoms, 18 k-points, 7 steps) to 56 s (45 atoms, 12 k-points, 5 steps) on 16 vCPUs (Intel Xeon), summing to 3.6 min.", "r²SCAN+rVV10 single point, 7 runs (cell with vacuum): from 12 s (27 atoms, 32 k-points) to 56 s (45 atoms, 16 k-points) on 16 vCPUs, summing to 3.2 min.", "r²SCAN+rVV10 single point, 5 runs: from 21 s (9 atoms, 144 k-points) to 33 s (27 atoms, 10 k-points, cell with vacuum) on 4 vCPUs (Intel Xeon), summing to 2.0 min.", "r²SCAN+rVV10 single point with band energies, 3 runs (cell with vacuum): from 51 s (27 atoms, 32 k-points, bands at 26 k-points) to 1.8 min (45 atoms, 16 k-points, bands at 24 k-points) on 16 vCPUs (Intel Xeon), summing to 3.9 min.", "r²SCAN+rVV10 single point with band energies, 2 runs (9 atoms, bands at 1 k-point): 21 s (80 k-points) and 23 s (96 k-points) on 4 vCPUs (Intel Xeon).", "HSE06 single point with band energies (9 atoms, 80 k-points, bands at 7 k-points): 22 s on 16 vCPUs (AMD EPYC).", "HSE06 single point, 3 runs (cell with vacuum): from 20 s (18 atoms, 15 k-points) to 1.9 min (27 atoms, 10 k-points) on 16 vCPUs, summing to 3.4 min.", "Together these used 6.1 vCPU-hours.", "These runs were for 3 cuts of its faces together."]}}